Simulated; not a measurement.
{"formula": "K2Pd3Se4", "space_group": "Fddd", "property": "electronic permittivity and Born charges", "method": {"name": "HSE06 perturbation theory, with the ions held, on the structure from r²SCAN+rVV10", "program": "dft", "known_error": "In our tests of HSE06 on 19 crystals without moments, the electronic permittivity was typically 2% from the measured one, and at worst 35% too low."}, "notes": ["The structure's stability wasn't tested in HSE06."], "caution": "Some of these results are doubtful; see the notes after them.", "structure": {"origin_choice": 2, "cell": {"a": 6.32, "b": 10.888, "c": 25.973}, "sites": [["K", "16g", 0.125, 0.125, 0.5513], ["Pd", "8a", 0.125, 0.125, 0.125], ["Pd", "16g", 0.125, 0.125, 0.3741], ["Se", "32h", 0.1189, 0.2922, 0.0609]], "relaxed_in": "r²SCAN+rVV10", "starting_structure": "a calculated one from the Materials Project"}, "values": {"electronic_permittivity": null, "refractive_index": null, "principal_refractive_indices": null, "birefringence": null, "reflectance_below_the_gap": null, "electronic_polarisability_Å3_per_formula_unit": null, "electronic_permittivity_tensor": null, "born_charges_e": null}, "ground_state": {"method": "r²SCAN+rVV10", "program": "dft", "energy_above_hull_meV_per_atom": 0, "magnetic_order": "none"}, "notes_on_the_results": {"notes": ["Those differ slightly, which adds to the error of any difference between the runs, and can by itself fail a check.", "The numbers that follow are only as calculated, and are too unsure to count as results. The response to a field didn't converge with the k-points of our usual mesh, and no finer one was run.", "Electronic permittivity ε∞, with the ions held: 7.47 along a, 7.28 along b and 5.80 along c, with a mean of 6.85. Well below the gap and above the vibrations, the mean gives a refractive index of 2.617, and the birefringence is 0.325.", "Born charges in e, as means over directions: K +1.44, Pd1 +0.45 (principal values −0.44, +0.72 and +1.06), Pd2 +0.46 (principal values −0.35, +0.66 and +1.08), Se −1.06 (principal values −1.32, −0.99 and −0.88).", "Where the gap without exact exchange is narrow or closed, as it is here, HSE06's electronic permittivity can be far off.", "The remaining notes are on the crystal's structure and ground state.", "An estimate puts this formula's other structure higher. It rests on a stored DFT result in the DFT code's r²SCAN, shifted by a fit to the scale of the DFT code's r²SCAN+rVV10. Only the shift depends on a structure that a learned potential relaxed.", "At its size, the gap in r²SCAN+rVV10 is typically 20 to 40% too narrow, by our tests, and can be under half the real one."]}, "run_times": {"this_property": ["HSE06 single point (18 atoms, 20 k-points): 30 s on 16 vCPUs (Intel Xeon).", "HSE06 DFPT permittivity and Born charges with their ground state (18 atoms, 20 k-points): 47 min on 32 vCPUs (AMD EPYC).", "r²SCAN DFPT permittivity and Born charges with their ground state (18 atoms, 20 k-points): 2.5 min on 16 vCPUs (AMD EPYC).", "r²SCAN DFPT permittivity and Born charges with their ground state (18 atoms, 75 k-points, further k-points of its own for the field's response): 55 s on 16 vCPUs (Intel Xeon).", "Together these used 26 vCPU-hours."]}}